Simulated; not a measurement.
{"reaction": "ZrCl3(NEtMe) → ZrCl3(NHMe) + C2H4", "what": "Loss of an alkene from NEtMe in trichloro(ethylmethylamido)zirconium, in the gas", "ligands": {"NEtMe": "ethylmethylamido", "NHMe": "methylamido"}, "about": "Each species is calculated as one uncharged molecule in vacuum, in its lowest form found, whatever its form in a real solid, liquid or vapour. Molecules are chosen to fill series, and some have never been made.", "series": ["Loss of an alkene from NEtMe in MCl3(NEtMe), in the gas", "Loss of an alkene from X in ZrCl3X, in the gas", "Loss of an alkene from NEtMe in Zr(NEtMe)Z3, in the gas"], "method": {"program": "The DFT code, in Gaussian basis sets, with all electrons and scalar relativity (X2C).", "structures": "Shapes, conformers and spins were searched with the learned potential OrbMol-v2. The lowest few of each spin were then relaxed in PBE0-D3(BJ), which also gave the harmonic vibrations. That used x2c-TZVPPall on C and H, and the energies' basis on other atoms.", "energies": "Single points on those structures, each with a search for lower electronic states, in x2c-TZVPPall (quadruple zeta from K on) with added diffuse functions, and with no counterpoise correction. Open shells are unrestricted, and so is a singlet where that lowers it. Each species has the spin that is lowest in ωB97M-V, which is the main method. ωB97M(2) is a double hybrid.", "CCSD(T)": "On restricted Hartree–Fock orbitals, in x2c-TZVPPall, plus MP2's change on going to x2c-QZVPPall with added diffuse functions. Hf to Hg instead have cc-pwCVTZ-PP and cc-pwCVQZ-PP, with core potentials. The valence is correlated, with any shells just under it, and the rest is frozen. It isn't extrapolated to a complete basis.", "thermal_terms": "An ideal gas at 1 bar, of rigid rotors with PBE0-D3(BJ)'s unscaled harmonic vibrations. The entropy of modes under about 100 cm⁻¹ is damped by Grimme's formula. Only one conformer counts, so entropies and free energies of floppy molecules are rough. All the methods share these terms, and the spin–orbit shift.", "charges_and_bond_orders": "Intrinsic charges and spin populations come from the DFT code's own form of intrinsic atomic orbitals, and bond orders are Wiberg–Mayer indices in similar orbitals.", "spin_orbit_coupling": "Its shift is that of self-consistent two-component PBE0, in a triple-zeta basis with spin–orbit core potentials on heavy atoms. A light degenerate radical has its first-order lowering instead, and a free F, Cl or Br atom has its hydride's shift plus that lowering (an atom's from the DFT code's built-in PBE atom)."}, "check_against_measurements": "This kind of step is unchecked, as the check had no such case. On 16 measured enthalpies of reductive elimination (of H2, CH4, SiH4 or a halogen, mostly from groups 13 and 14), ωB97M-V is off by a mean of 11 kJ/mol (3.7%), and passes the marks that were set beforehand.", "check_of_the_search": "Of 139 random reactions that were searched again, with 2.5 times the effort and other random starts, 0 of 263 species and 2 of 32 saddles came out over 4 kJ/mol lower. The largest fall in a barrier was 41 kJ/mol (13%). The reaction enthalpies moved by a mean of 0.1 kJ/mol (0.04%). That leaves out 1 whose repeat hadn't ended.", "products_less_reactants": {"enthalpy_at_298_K_kJ_per_mol": {"ωB97M-V": 88.3, "PBE0-D3(BJ)": 103.0, "r²SCAN-D4": 94.1, "ωB97M(2)": 93.6, "CCSD(T)": 88.6}, "agreement": "The 5 values agree on its sign. They span 15 kJ/mol, or 17% of ωB97M-V's.", "its_parts_kJ_per_mol": {"ωB97M-V electronic energy": 99.4, "spin–orbit shift": 0.0, "PBE0-D3(BJ) zero-point energy": -14.8, "heating to 298 K": 3.7}, "PBE0-D3(BJ)_entropy_at_298_K_J_per_mol_K": 167, "ωB97M-V_Gibbs_energy_at_1_bar_kJ_per_mol": {"298 K": 39, "500 K": 4, "700 K": -30}, "D3(BJ)_dispersion's_part_of_PBE0's_value_kJ_per_mol": 14.4}, "barrier": {"path": "One step, in the reactant's spin, in which a hydrogen moves from the alkyl group's second carbon to the ligand's donor atom, whose bond to that group breaks. No other mechanism was searched, and one may be faster.", "search": "It's the lowest found in 16 tries with the learned potential OrbMol-v2, refined in PBE0-D3(BJ). It was followed downhill to both sides in PBE0-D3(BJ) too.", "check_against_measurements": "This kind of step is unchecked, as the check had no such case. A check on 9 measured activation energies (of β-hydride elimination from alkyls of B, Al and Ga, and of the decay of SiH4, Si2H6 and GeH4) missed its marks, as only 5 gave a saddle in PBE0. With ωB97M-V added for such saddles, 9 of the same cases give one, and ωB97M-V is off by a mean of 10 kJ/mol (6.3%), and most on Si2H6, whose saddle lies under its products. Its changes between like molecules are 83% off, and too few are clear for a verdict.", "from_the_separate_reactants_to_the_saddle_without_tunnelling": {"enthalpy_at_298_K_kJ_per_mol": {"ωB97M-V": 312.7, "PBE0-D3(BJ)": 304.5, "r²SCAN-D4": 286.5, "ωB97M(2)": 310.3, "CCSD(T)": 309.2}, "agreement": "The 5 values agree on its sign. They span 26 kJ/mol, or 8% of ωB97M-V's.", "its_parts_kJ_per_mol": {"ωB97M-V electronic energy": 334.8, "spin–orbit shift": 0.0, "PBE0-D3(BJ) zero-point energy": -22.7, "heating to 298 K": 0.7}, "PBE0-D3(BJ)_entropy_at_298_K_J_per_mol_K": 5, "ωB97M-V_Gibbs_energy_at_1_bar_kJ_per_mol": {"298 K": 311, "500 K": 310, "700 K": 308}, "D3(BJ)_dispersion's_part_of_PBE0's_value_kJ_per_mol": -1.7}, "saddle_in_PBE0-D3(BJ)": {"imaginary_wavenumber_cm⁻¹": 1728, "breaking": [{"bond": "C–H", "length_Å": 1.294, "order": 0.47}, {"bond": "N–C", "length_Å": 2.265, "order": 0.34}], "forming": [{"bond": "N–H", "length_Å": 1.522, "order": 0.26}], "moving_hydrogen's_intrinsic_charge_e": 0.3, "centre's_intrinsic_charge_e": 1.25, "atoms_Å": "Zr 0.000 0.000 0.000; Cl -1.689 -1.474 0.733; Cl 2.185 -0.939 -0.025; Cl -0.019 2.076 1.131; C 1.840 0.181 -3.386; C 1.559 1.347 -2.676; N -0.325 0.398 -1.851; C -1.312 0.732 -2.837; H 1.559 0.122 -4.430; H 2.660 -0.443 -3.053; H 0.812 -0.174 -2.685; H 0.946 2.140 -3.083; H 2.045 1.554 -1.731; H -2.122 -0.003 -2.846; H -1.759 1.712 -2.644; H -0.885 0.750 -3.852"}}, "rates": {"method": "Transition-state theory for this one path, with no tunnelling or recrossing. It's capped where the step or its reverse would outrun the collisions of hard spheres 5 Å across. It's the forward rate alone, in the high-pressure limit, so a small molecule at a reactor's pressure can be far slower, and a surface far faster. The rates aren't checked against measurements, and an error of 10 kJ/mol changes one 8-fold at 300 °C. The methods share their entropies, whose error can be tenfold too, and isn't in the spread.", "200 °C": {"log10_of_the_rate_per_s": {"ωB97M-V": -21.2, "PBE0-D3(BJ)": -20.3, "r²SCAN-D4": -18.3, "ωB97M(2)": -21.0, "CCSD(T)": -20.8}, "spread_across_methods_in_powers_of_ten": 2.9, "in_ωB97M-V": {"set_by": "the saddle", "ΔH_kJ_per_mol": 314, "log10_of_the_prefactor_of_exp(−ΔH/RT)_per_s": 13.4}}, "300 °C": {"log10_of_the_rate_per_s": {"ωB97M-V": -15.1, "PBE0-D3(BJ)": -14.3, "r²SCAN-D4": -12.7, "ωB97M(2)": -14.9, "CCSD(T)": -14.8}, "spread_across_methods_in_powers_of_ten": 2.4, "in_ωB97M-V": {"set_by": "the saddle", "ΔH_kJ_per_mol": 314, "log10_of_the_prefactor_of_exp(−ΔH/RT)_per_s": 13.6}}, "400 °C": {"log10_of_the_rate_per_s": {"ωB97M-V": -10.8, "PBE0-D3(BJ)": -10.1, "r²SCAN-D4": -8.7, "ωB97M(2)": -10.6, "CCSD(T)": -10.5}, "spread_across_methods_in_powers_of_ten": 2.0, "in_ωB97M-V": {"set_by": "the saddle", "ΔH_kJ_per_mol": 315, "log10_of_the_prefactor_of_exp(−ΔH/RT)_per_s": 13.7}}}, "species": [{"species": "ZrCl3(NEtMe)", "name": "trichloro(ethylmethylamido)zirconium", "formula": "C3H8Cl3NZr", "spin": "singlet", "starts_relaxed": {"by the learned potential": 24, "by DFT, until clearly higher": 3}, "in_PBE0-D3(BJ)": {"bonds_to_the_centre": [{"ligand": "Cl", "count": 2, "distances_Å": {"Zr–Cl": 2.356}, "bond_order": 0.94, "relaxed_force_constant_N_per_m": 218, "ligand's_intrinsic_charge_e": -0.39}, {"ligand": "Cl", "count": 1, "distances_Å": {"Zr–Cl": 2.342}, "bond_order": 1.01, "relaxed_force_constant_N_per_m": 228, "ligand's_intrinsic_charge_e": -0.36}, {"ligand": "NEtMe", "count": 1, "distances_Å": {"Zr–N": 1.969}, "bond_order": 1.14, "relaxed_force_constant_N_per_m": 363, "ligand's_intrinsic_charge_e": -0.15}], "angles_degrees": {"Cl–Zr–Cl": [110, 112, 113], "Cl–Zr–N": [107]}, "centre's_charge_e": {"intrinsic": 1.29, "Bader": 2.36}, "dipole_moment_D": 3.89, "highest_filled_level_eV": -7.41, "orbital_gap_eV": 5.48, "zero_point_energy_kJ_per_mol": 298.7, "entropy_at_298_K_J_per_mol_K": 475, "strongest_harmonic_infrared_bands_[cm⁻¹,km/mol]": [[399, 80], [411, 115], [426, 50], [1019, 57], [3012, 62]], "atoms_Å": "Zr 0.000 0.000 0.000; Cl 2.124 -0.114 1.012; Cl -0.608 2.249 -0.353; Cl -0.123 -1.292 -1.950; C -2.584 0.774 2.770; C -1.283 0.044 2.494; N -1.294 -0.757 1.277; C -2.162 -1.908 1.287; H -2.840 1.427 1.935; H -2.489 1.386 3.669; H -3.406 0.075 2.930; H -0.474 0.790 2.416; H -0.999 -0.593 3.342; H -1.925 -2.565 2.132; H -3.216 -1.621 1.365; H -2.038 -2.477 0.366"}}, {"species": "ZrCl3(NHMe)", "name": "trichloro(methylamido)zirconium", "formula": "CH4Cl3NZr", "spin": "singlet", "starts_relaxed": {"by the learned potential": 16, "by DFT, until clearly higher": 1}, "in_PBE0-D3(BJ)": {"bonds_to_the_centre": [{"ligand": "Cl", "count": 3, "distances_Å": {"Zr–Cl": 2.338}, "bond_order": 1.02, "relaxed_force_constant_N_per_m": 231, "ligand's_intrinsic_charge_e": -0.36}, {"ligand": "NHMe", "count": 1, "distances_Å": {"Zr–N": 1.978}, "bond_order": 1.17, "relaxed_force_constant_N_per_m": 355, "ligand's_intrinsic_charge_e": -0.2}], "angles_degrees": {"Cl–Zr–Cl": [109, 114], "Cl–Zr–N": [107]}, "centre's_charge_e": {"intrinsic": 1.32, "Bader": 2.38}, "dipole_moment_D": 3.28, "highest_filled_level_eV": -7.83, "orbital_gap_eV": 5.73, "zero_point_energy_kJ_per_mol": 149.7, "entropy_at_298_K_J_per_mol_K": 422, "strongest_harmonic_infrared_bands_[cm⁻¹,km/mol]": [[401, 71], [419, 121], [493, 118], [609, 91], [1105, 86]], "atoms_Å": "Zr 0.000 0.000 0.000; Cl -0.613 2.026 -0.994; Cl 0.769 0.226 2.206; Cl 1.597 -1.206 -1.227; C -1.658 -2.464 0.630; N -1.627 -1.122 0.077; H -0.664 -2.744 0.990; H -1.951 -3.204 -0.120; H -2.341 -2.533 1.481; H -2.528 -0.818 -0.270"}}, {"species": "C2H4", "name": "ethylene", "formula": "C2H4", "smiles": "C=C", "spin": "singlet"}], "run_times": ["search over shapes, conformers and spins, with the learned potential OrbMol-v2, 3 runs (6 to 16 atoms): 14 to 43 s each on 4 vCPUs (AMD EPYC).", "PBE0-D3(BJ) relaxations and vibrations, in the DFT code (16 atoms): 504 s on 8 vCPUs (AMD EPYC).", "single points in four functionals, with PBE0's charges and bond orders, in the DFT code, 2 runs (16 atoms): 134 to 181 s each on 8 vCPUs (AMD EPYC).", "PBE0-D3(BJ) relaxations and vibrations, in the DFT code, 2 runs (6 to 10 atoms): 10 to 377 s each on 4 vCPUs (AMD EPYC).", "single points in four functionals, with PBE0's charges and bond orders, in the DFT code, 2 runs (6 to 10 atoms): 17 to 155 s each on 4 vCPUs (AMD EPYC).", "PBE0 single points without and with spin–orbit coupling, in the DFT code, 2 runs (16 atoms): 13 to 21 s each on 8 vCPUs (AMD EPYC).", "CCSD(T) in a triple-zeta basis, and MP2 in a quadruple-zeta one, in the DFT code, 3 runs (10 to 16 atoms): 95 to 619 s each on 16 vCPUs (AMD EPYC).", "PBE0 single points without and with spin–orbit coupling, in the DFT code, 2 runs (6 to 10 atoms): 3 to 19 s each on 4 vCPUs (AMD EPYC).", "CCSD(T) in a triple-zeta basis, and MP2 in a quadruple-zeta one, in the DFT code (6 atoms): 5 s on 4 vCPUs (AMD EPYC).", "search for the saddle point, with the learned potential OrbMol-v2 (16 atoms): 195 s on 4 vCPUs (AMD EPYC).", "PBE0-D3(BJ) saddle search and vibrations, in the DFT code (16 atoms): 842 s on 8 vCPUs (AMD EPYC)."]}